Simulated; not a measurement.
{"formula": "CaAl2O4", "space_group": "Pnma", "property": "elastic stiffness", "method": {"name": "r²SCAN, from the stresses under strains of about 1% with the atoms relaxed, at 0 K", "program": "dft", "known_error": "In our tests of r²SCAN on semiconductors and insulators without moments, the bulk modulus was typically 6% from the measured one (167 crystals), and the shear modulus 4%, mostly too high (57)."}, "notes": ["The constants are the independent ones, in Voigt's notation, with x along a and y in the plane of a and b.", "The first three moduli are a polycrystal's, as Hill's means of Reuss's and Voigt's bounds, and they give the sound speeds and the Debye temperature. The hydrostatic bulk modulus is a single crystal's, in the limit of zero pressure. The minimum conductivity is Cahill's estimate of what vibrations alone would carry in the same solid fully disordered, at high temperature, and isn't the crystal's.", "An elastically stable crystal can still have unstable vibrations.", "The remaining notes are on the crystal's structure and ground state.", "The measured crystal that matches it was made under high pressure, and may be only metastable at normal pressure.", "A real form can lie above another if it is made at high pressure or temperature. DFT can also misrank two forms, as r²SCAN puts rutile above anatase, and hcp Co above bcc.", "The gap in r²SCAN is typically 20 to 30% too narrow, by our tests."], "caution": "The crystal's structure or ground state is in some doubt; see the notes after the results.", "structure": {"cell": {"a": 8.906, "b": 2.867, "c": 10.312}, "sites": [["Ca", "4c", 0.2421, 0.25, 0.1559], ["Al", "4c", 0.0617, 0.25, 0.3891], ["Al", "4c", 0.0814, 0.25, 0.8973], ["O", "4c", 0.0774, 0.25, 0.5719], ["O", "4c", 0.2967, 0.25, 0.8466], ["O", "4c", 0.3857, 0.25, 0.5196], ["O", "4c", 0.4738, 0.25, 0.2845]], "relaxed_in": "r²SCAN", "starting_structure": "a measured one from the Crystallography Open Database"}, "values": {"bulk_modulus_GPa": 205, "shear_modulus_GPa": 137, "young_modulus_GPa": 337, "poisson_ratio": 0.23, "elastically_stable": true, "elastic_constants_GPa": {"C11": 369, "C12": 81.9, "C13": 127, "C22": 444, "C23": 117, "C33": 385, "C44": 140, "C55": 140, "C66": 121}, "density_g_per_cm3": 3.99, "hydrostatic_bulk_modulus_GPa": 205, "bulk_modulus_bounds_GPa": [205, 206], "shear_modulus_bounds_GPa": [136, 138], "universal_anisotropy_index": 0.07, "bulk_over_shear_modulus": 1.49, "young_moduli_along_x_y_z_GPa": [323, 402, 323], "linear_compressibilities_along_x_y_z_per_TPa": [1.85, 1.51, 1.53], "longitudinal_sound_speed_km_per_s": 9.87, "transverse_sound_speed_km_per_s": 5.87, "mean_sound_speed_km_per_s": 6.5, "debye_temperature_K": 917, "minimum_lattice_thermal_conductivity_W_per_m_K": 2.7}, "measured": ["Measured on CaAl2O4 (P21/c): density 2.981 g/cm³ (298 K).", "Measured on CaAl2O4 (orthorhombic): density 2.98 g/cm³ (single crystal).", "Measured on CaAl2O4 (phase not stated): density 2.981 g/cm³ (298 K, monoclinic)."], "ground_state": {"method": "r²SCAN", "program": "dft", "energy_above_hull_meV_per_atom": 31, "magnetic_order": "none"}, "notes_on_the_results": {"notes": ["The remaining notes are on the crystal's structure and ground state.", "The crystal lies 31 meV per atom above another structure of this formula, one from the Materials Project in space group P2_1/m."]}, "run_times": {"this_property": ["r²SCAN relaxation in a fixed cell for the elastic constants, 6 runs (28 atoms, 84 k-points): from 32 s (5 steps) to 64 s (6 steps) on 16 vCPUs, summing to 4.7 min."]}}